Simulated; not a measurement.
{"series": "SiIOCH(CH2N(CH3)2)(CH3)* → dmap* + SiI* (dmap is 1-dimethylamino-2-propoxide, C5H12NO), on the clean faces of conductors", "what_changes": "the face", "about": "These values are gathered from the members' own records, and the series may have further members that aren't given here. A pair of members is compared in the methods that have both. The methods disagree on it if two put it in opposite orders, each by more than any stated margin, and it's otherwise too close to tell if one is within that margin. Signs are counted likewise. A percentage is null where the mean size is within the margin. Agreement between methods doesn't show that they're right.", "quantities": [{"quantity": "the reaction's energy, in eV", "methods_and_checks": ["Plane-wave PAW DFT. rev-vdW-DF2 made the structures and vibrations, from starts that learned potentials proposed, and r²SCAN+rVV10, optB88-vdW and RPBE are single points on those structures. optB88-vdW is close kin to rev-vdW-DF2, so their agreement shows little, and RPBE has no dispersion, so it binds large fragments too weakly. A star marks what is adsorbed. Each fragment is alone in its cell on a clean face, where a film that grows is crowded and rough. Energies are electronic, with no zero-point energy unless they say so. Against 9 binding energies of H, O and small molecules on Ru, Rh and Ir, derived from measurements, the mean absolute error was 0.33 eV (29% of the mean size) in rev-vdW-DF2, 0.49 (43%) in r²SCAN+rVV10, 0.33 (29%) in optB88-vdW and 0.29 (25%) in RPBE. In rev-vdW-DF2, all of them were too strong. RPBE's error is mostly that of NH₃ and two alkanes, which it binds too weakly or not at all. In rev-vdW-DF2, 7 differences between them of over 0.2 eV (0.61 on average) were 25% off, and 100% had the right sign. So rev-vdW-DF2 missed our pass mark (0.2 eV and 25%, with differences under 50% off and 85% right in sign). Trends between faces are barely tested. No measured case had a halogen, a precursor or a large ligand, or was on Mo or a compound."], "members": [{"member": "NiSi(010)", "rev-vdW-DF2": -0.3, "r²SCAN+rVV10": -0.32, "optB88-vdW": -0.28, "RPBE": -0.54}, {"member": "NiSi(111)", "rev-vdW-DF2": -0.87, "r²SCAN+rVV10": -1.04, "optB88-vdW": -0.86, "RPBE": -1.0}, {"member": "NiSi₂(111)", "rev-vdW-DF2": -0.35, "r²SCAN+rVV10": -0.4, "optB88-vdW": -0.31, "RPBE": -0.4}, {"member": "δ-Ni₂Si(100)", "note": "SiI* is 0.16 eV higher in rev-vdW-DF2 in the lowest pose found with no bond past the usual limit.", "rev-vdW-DF2": 0.27, "r²SCAN+rVV10": 0.18, "optB88-vdW": 0.35, "RPBE": 0.47}], "agreement": {"margin": 0.05, "all methods but RPBE": {"on_each_member's_sign": {"agree": 4, "disagree": 0}, "on_each_pair's_order": {"agree": 5, "disagree": 0, "too_close_to_tell": 1}}, "all methods": {"on_each_member's_sign": {"agree": 4, "disagree": 0}, "on_each_pair's_order": {"agree": 5, "disagree": 1}}, "r²SCAN+rVV10 against rev-vdW-DF2": {"on_each_member's_sign": {"agree": 4, "disagree": 0}, "on_each_pair's_order": {"agree": 5, "disagree": 0, "too_close_to_tell": 1}, "mean_difference": -0.0825, "mean_absolute_difference_as_percent_of_the_mean_size": 18.4, "mean_absolute_difference_in_changes_between_members_as_percent_of_their_mean_size": 14.1}, "optB88-vdW against rev-vdW-DF2": {"on_each_member's_sign": {"agree": 4, "disagree": 0}, "on_each_pair's_order": {"agree": 5, "disagree": 0, "too_close_to_tell": 1}, "mean_difference": 0.0375, "mean_absolute_difference_as_percent_of_the_mean_size": 8.4, "mean_absolute_difference_in_changes_between_members_as_percent_of_their_mean_size": 6.6}, "RPBE against rev-vdW-DF2": {"on_each_member's_sign": {"agree": 4, "disagree": 0}, "on_each_pair's_order": {"agree": 5, "disagree": 0, "too_close_to_tell": 1}, "mean_difference": -0.055, "mean_absolute_difference_as_percent_of_the_mean_size": 34.6, "mean_absolute_difference_in_changes_between_members_as_percent_of_their_mean_size": 40.3}}}, {"quantity": "the barrier, as the rise from the reactants to the highest of them, the top and the products, in eV", "methods_and_checks": ["Plane-wave PAW DFT. rev-vdW-DF2 made the structures and vibrations, from starts that learned potentials proposed, and r²SCAN+rVV10, optB88-vdW and RPBE are single points on those structures. optB88-vdW is close kin to rev-vdW-DF2, so their agreement shows little, and RPBE has no dispersion, so it binds large fragments too weakly. A star marks what is adsorbed. Each fragment is alone in its cell on a clean face, where a film that grows is crowded and rough. Energies are electronic, with no zero-point energy unless they say so. Against 15 barriers of small molecules on Ru, Rh, Ir and NiAl, derived from measurements (three are those of functionals that match molecular beams, one of them RPBE), the mean absolute error was 0.41 eV (46% of the mean size) in rev-vdW-DF2, 0.50 (55%) in r²SCAN+rVV10, 0.35 (39%) in optB88-vdW and 0.16 (18%) in RPBE. On average rev-vdW-DF2 put the 7 from the gas 0.56 eV (77%) too low, the 5 splittings on the surface 0.29 eV (31%) too low and the 3 recombinations 0.28 eV (22%) too high. In rev-vdW-DF2, 29 differences between them of over 0.2 eV (0.87 on average) were 58% off, and 86% had the right sign. So rev-vdW-DF2 missed our pass mark (0.2 eV and 25%, with differences under 50% off and 85% right in sign). RPBE met it. Trends between faces are barely tested. No measured case had a halogen, a precursor or a large ligand, or was on Mo or a silicide."], "members": [{"member": "NiSi(010)", "note": "On a rigid slab the saddle has no imaginary mode, so its lowest one is left out of the rates.", "rev-vdW-DF2": 0.08, "r²SCAN+rVV10": 0.14, "optB88-vdW": 0.11, "RPBE": 0.19}, {"member": "NiSi(111)", "rev-vdW-DF2": 0.1, "r²SCAN+rVV10": 0.04, "optB88-vdW": 0.12, "RPBE": 0.32}, {"member": "NiSi₂(111)", "rev-vdW-DF2": 0.25, "r²SCAN+rVV10": 0.22, "optB88-vdW": 0.27, "RPBE": 0.25}, {"member": "δ-Ni₂Si(100)", "note": "Further bonds part past its top. SiI* is 0.16 eV higher in rev-vdW-DF2 in the lowest pose found with no bond past the usual limit.", "rev-vdW-DF2": 0.99, "r²SCAN+rVV10": 0.99, "optB88-vdW": 1.04, "RPBE": 1.22}], "agreement": {"margin": 0.05, "all methods but RPBE": {"on_each_member's_sign": {"agree": 3, "disagree": 0, "too_close_to_tell": 1}, "on_each_pair's_order": {"agree": 5, "disagree": 0, "too_close_to_tell": 1}}, "all methods": {"on_each_member's_sign": {"agree": 3, "disagree": 0, "too_close_to_tell": 1}, "on_each_pair's_order": {"agree": 4, "disagree": 2}}, "r²SCAN+rVV10 against rev-vdW-DF2": {"on_each_member's_sign": {"agree": 3, "disagree": 0, "too_close_to_tell": 1}, "on_each_pair's_order": {"agree": 5, "disagree": 0, "too_close_to_tell": 1}, "mean_difference": -0.0075, "mean_absolute_difference_as_percent_of_the_mean_size": 10.6, "mean_absolute_difference_in_changes_between_members_as_percent_of_their_mean_size": 13.5}, "optB88-vdW against rev-vdW-DF2": {"on_each_member's_sign": {"agree": 4, "disagree": 0}, "on_each_pair's_order": {"agree": 5, "disagree": 0, "too_close_to_tell": 1}, "mean_difference": 0.03, "mean_absolute_difference_as_percent_of_the_mean_size": 8.5, "mean_absolute_difference_in_changes_between_members_as_percent_of_their_mean_size": 3.5}, "RPBE against rev-vdW-DF2": {"on_each_member's_sign": {"agree": 4, "disagree": 0}, "on_each_pair's_order": {"agree": 4, "disagree": 1, "too_close_to_tell": 1}, "mean_difference": 0.14, "mean_absolute_difference_as_percent_of_the_mean_size": 39.4, "mean_absolute_difference_in_changes_between_members_as_percent_of_their_mean_size": 27.8}}}]}